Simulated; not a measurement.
{"formula": "CaZrSi2O7", "space_group": "C2", "property": "point defect", "of": {"defect": "Ca on Zr's site"}, "method": {"name": "HSE06 supercell at one k-point, with the atoms held where r²SCAN left them after a search in PBEsol, and corrected for its size", "program": "VASP 6.6.1, with our DFT code for the band gap and the permittivities, and pydefect 0.10.1 for the correction", "known_error": "This sort of defect wasn't checked systematically, but donors' levels deeper than 0.1 eV were 0.3 eV from measured ones on average, and anion vacancies' 0.5 eV; it binds localised holes less deeply than our study in r²SCAN, by up to 2 eV in the widest gaps."}, "notes": ["Charges from +4 to −2 were calculated, in a supercell of 88 atoms whose images lie 10.5 Å apart. There, at one mean-value k-point, away from Γ, VASP relaxed 31 defect structures with PBEsol, and then, with r²SCAN, the best at each charge that the defect held. A relaxation stops, often at its first step in the second functional, once it is predicted to gain under 4 meV more in the first or 8 meV in the second, and that gain is counted. One that runs out of steps may have up to 50 meV left. The size correction (after Kumagai and Oba) uses a static permittivity of 8.8 to 15.3 by axis.", "This Ca has no valence electron left to give once the defect's charge is −2, so at +2 the further holes are on the host's atoms. Only the nearest neighbours are listed, so longer bonds may be left out.", "The remaining notes are on the crystal's structure and ground state.", "The gap in r²SCAN is typically 20 to 30% too narrow, by our tests."], "caution": "Some of these results are doubtful; see the notes after them.", "values": {"host_band_gap_eV": 6.59, "stable_charges": null, "transition_levels": [{"charges": "+2/-1", "above_valence_band_eV": null, "below_conduction_band_eV": null}, {"charges": "-1/-2", "above_valence_band_eV": 1.52, "below_conduction_band_eV": 5.07}]}, "structure": {"cell": {"a": 6.855, "b": 8.675, "c": 4.69, "beta": 101.52}, "sites": [["Ca", "2a", 0, 0, 0], ["Zr", "2a", 0, 0.6084, 0], ["Si", "4c", 0.2132, 0.2858, 0.4186], ["O", "2b", 0, 0.2338, 0.5], ["O", "4c", 0.1247, 0.7929, 0.2802], ["O", "4c", 0.1909, 0.4469, 0.2366], ["O", "4c", 0.235, 0.6464, 0.7872]], "relaxed_in": "r²SCAN", "starting_structure": "a measured one from the Crystallography Open Database"}, "ground_state": {"method": "r²SCAN", "program": "our DFT code", "energy_above_hull_meV_per_atom": 9, "magnetic_order": "none"}, "notes_on_the_results": {"notes": ["VASP then ran HSE06 on four of the defect's structures and on the perfect cell, with the atoms held. Those are the states that were stable in r²SCAN or might become so, and the hybrid hasn't tested any other charge. The valence-band top is the perfect cell's highest level, moved by r²SCAN's step from its k-point to the true top, and the gap of 6.6 eV is HSE06's by our DFT code.", "As the Fermi level rises through the gap, the defect's charge seems to go from +2 to −1, then −2. (+2/−1) isn't settled: at a charge of +1, its electron might trap itself in so polar a crystal, and no distortion that would trap it was calculated. The charge of +2 may not be stable at all, since the state at a charge of 0 may lie lower. The charge of −1 may not be stable at all, since the state at a charge of +1 may lie lower. (−1/−2) lies 1.52 eV above the valence-band top and 5.07 eV below the conduction-band bottom.", "Counting from the valence-band top, the study from r²SCAN's energies, in the same gap, has (+3/+2) at 0.32 eV; (+2/−1) unsettled at 0.77 eV; (−1/−2) at 2.29 eV. That study's energy at a charge of −1 isn't plain r²SCAN's, whose self-interaction tends to spread a carrier. The trapped hole's energy is taken from its orbital, as calculated in the same structure without that carrier. Not all of that study's levels are settled.", "At a charge of −2, it has 6 O at 2.27 to 2.32 Å, where Zr had 6 O at 2.08 to 2.14 Å. At a charge of −1, with one unpaired electron and 74% of the atoms' spin on one O, it has 6 O at 2.21 to 2.43 Å, where Zr had 6 O at 2.08 to 2.14 Å. At a charge of +2, it has 6 O at 2.13 to 2.56 Å, where Zr had 6 O at 2.08 to 2.14 Å, and lies 0.4 Å off the site, and one O atom has moved 2.3 Å off its site, and two O have formed a bond of 1.45 Å.", "At a charge of +2, HSE06 leaves a force of 1.2 eV/Å, net of any in the perfect cell, on an atom, so that state might gain up to some tenths of an eV by relaxing. With self-interaction taken out, the study in r²SCAN traps a hole 2.29 eV from the valence-band top, at a charge of −1. Methods can differ by half an eV or more on such a carrier, even on one structure.", "These further numbers aren't settled. By HSE06's own states, at +3, +2, −1 and −2, (+2/−1) lies 1.08 eV above the valence-band top.", "HSE06 often makes so wide a gap too narrow, by a few tenths of an eV or, in the widest, by over 2 eV, so levels may lie further from one edge or both than is given, and one just inside the true gap may be missed."]}, "run_times": {"this_property": ["Our DFT code, r²SCAN single point (11 atoms, 75 k-points): 9 s on 4 vCPUs (AMD EPYC).", "Our DFT code, HSE06 single point with band energies (11 atoms, 36 k-points, bands at 3 k-points): 34 s on 16 vCPUs (AMD EPYC).", "Our DFT code, r²SCAN single point with band energies (11 atoms, 144 k-points, bands at 4 k-points): 11 s on 4 vCPUs (AMD EPYC).", "Our DFT code, r²SCAN DFPT Γ-point phonons, permittivity and Born charges with their ground state (11 atoms, 75 k-points, further k-points of its own for the field's response): 24 s on 16 vCPUs (AMD EPYC).", "pydefect, finite-size charge corrections, 44 runs: 2 to 4 s each on 4 vCPUs (AMD EPYC), summing to 1.8 min.", "Its runs, timed or not, include those on the perfect crystal, and the semilocal search for the defect's structures."]}}